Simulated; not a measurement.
{"material": "VPd₂ on AlN(000-1)", "family": "contacts to nitride semiconductors", "design": {"semiconductor": "AlN", "face": "(000-1)", "contact": "VPd2"}, "name": "VPd₂ on AlN(000-1)", "semiconductor": "AlN", "semiconductor_face": "(000-1)", "contact": "VPd2", "contact_structure": "relaxed from COD 1523676", "contact_space_group": "Immm", "spin": "none, so any magnetic order is left out", "terminating_element": null, "segregated_element": null, "method": "Periodic cells of alternating semiconductor and contact, each with two interfaces and its own orientation of the contact, which takes the strain. The learned potential PET-MAD chose each cell's endings and arrangement. Our DFT code then relaxed all but the semiconductor's middle in r²SCAN (PAW, 480 eV). A barrier joins r²SCAN's Fermi level to the bulk's HSE06 band edges through the electrostatic potential in that middle, with spin–orbit coupling in the valence edge. It is the named face's, and the interface energy is the mean of that face's and the opposite one's. The interface energy is against the bulk semiconductor and the strained contact, whose strain energy is the learned potential's, at the chemical potentials given, which are in the middle of any range that is left free, and against the pure element for any added atoms. That with no reservoir has each cell at the potentials that favour it least, of those that the two crystals allow. A relaxation has settled once its forces are under 0.12 eV/Å and the next step promises under 0.03 eV, or once they are under 0.35 eV/Å and two steps have gained under 0.03 eV.", "check_against_measurements": {"summary": "This method failed its comparison with measurements on such contacts. Against published electron barriers of 13 contacts on GaN and AlN, it was 1.16 eV off (root mean square), though studies of n-type and p-type layers differ by more than that among themselves. Within one study, the difference between two contacts was 1.00 eV off, which is worse than the 0.42 eV of predicting none. AlGaN₂, BN, most compounds and interface energies are unchecked. That comparison came before the search was made to favour stoichiometric faces, and a rerun of most of its cases was still worse than predicting none. The calculated gaps of GaN and AlN are 3.15 and 5.61 eV, against a measured 3.43 (Liu et al., MRS Proceedings) and 6.02 (Physical Review B 82, 075208, 2010). So these values are this method's, and aren't known to be a real contact's.", "properties": {}}, "notes": ["on this polar face the barrier is rough, as the potential's slope in the semiconductor's middle is followed in a straight line to the face", "every interface is clean and at 0 K; the search lets the outer 3 to 4 Å of each crystal mix, which for a reactive metal can take up most or all of the contact, as that may be only 11 Å thick", "the search is short and can miss the lowest arrangement, and the barriers have no image lowering or band bending", "the k-mesh is shifted to leave out the zone's centre, so states at a band's very edge aren't sampled; a negative barrier means that the Fermi level lies in the band, and its size is rough", "VASP supplied the band edges' small steps from the k-mesh to the true extrema, and the spin–orbit shift", "in choosing the cells, any more or less N than a stoichiometric face has was priced at whichever end of the semiconductor's range of chemical potentials favours it least", "the search could add or remove outer atoms, so the element that meets the contact needn't be the one that usually ends this face"], "electron_barrier_eV": 2.7, "hole_barrier_eV": 2.91, "hse06_band_gap_eV": 5.61, "interface_energy_J_per_m2": 2.07, "interface_energy_with_no_reservoir_J_per_m2": 2.16, "values_are": "means over the cells", "cells_without_a_result": 0, "barrier_standard_error_eV": 0.19, "barrier_standard_error_is": "from these cells' scatter", "chemical_potentials_against_the_elements_eV": {"Al": -1.63, "N": -1.63, "V": -0.42, "Pd": -0.21}, "cells": [{"contact_face": "(110)", "contact_strains_percent": [2.0, -0.5], "area_angstrom2": 58.5, "formula": "Al63N63Pd43V20", "electron_barrier_eV": 2.92, "hole_barrier_eV": 2.69, "interface_energy_J_per_m2": 2.04, "rough_electron_barrier_at_the_opposite_face_eV": 2.91, "k_mesh": [4, 4, 1], "largest_force_eV_per_angstrom": 0.103, "relaxation_settled": true, "thickest_mixed_layer_angstrom": 0.0, "contact_atoms": 63, "contact_atoms_over_3.6_angstrom_from_the_semiconductors": 45, "structure_from_the_learned_potential": {"lattice_angstrom": [[6.212, 5.38, 0.0], [-7.765, 2.69, 0.0], [3.144, 0.022, 38.142]], "species": ["V", "V", "V", "Pd", "Pd", "Pd", "Pd", "Pd", "Pd", "V", "V", "Pd", "Pd", "Pd", "Pd", "Pd", "Pd", "Pd", "Al", "Al", "Al", "Al", "Al", "Al", "Al", "N", "N", "N", "N", "N", "N", "N", "Al", "Al", "Al", "Al", "Al", "Al", "Al", "N", "N", "N", "N", "N", "N", "N", "Al", "Al", "Al", "Al", "Al", "Al", "Al", "N", "N", "N", "N", "N", "N", "N", "Al", "Al", "Al", "Al", "Al", "Al", "Al", "N", "N", "N", "N", "N", "N", "N", "Al", "Al", "Al", "Al", "Al", "Al", "Al", "N", "N", "N", "N", "N", "N", "N", "Al", "Al", "Al", "Al", "Al", "Al", "Al", "N", "N", "N", "N", "N", "N", "N", "Al", "Al", "Al", "Al", "Al", "Al", "Al", "N", "N", "N", "N", "N", "N", "N", "Al", "Al", "Al", "Al", "Al", "Al", "Al", "N", "N", "N", "N", "N", "N", "N", "Al", "Al", "Al", "Al", "Al", "Al", "Al", "N", "N", "N", "N", "N", "N", "N", "V", "V", "V", "Pd", "Pd", "Pd", "Pd", "Pd", "Pd", "Pd", "Pd", "Pd", "Pd", "Pd", "Pd", "V", "V", "V", "V", "V", "V", "Pd", "Pd", "Pd", "Pd", "Pd", "Pd", "V", "V", "V", "Pd", "Pd", "Pd", "Pd", "Pd", "Pd", "V", "V", "V", "Pd", "Pd", "Pd", "Pd", "Pd", "Pd"], "cartesian_positions_angstrom": [[-0.754, 3.483, -14.897], [-5.388, 2.616, -14.896], [3.867, 4.419, -14.871], [-2.821, 1.696, -14.93], [1.309, 5.308, -14.9], [-3.328, 4.454, -14.919], [-1.305, 6.184, -14.92], [-0.192, 0.803, -14.89], [1.813, 2.593, -14.856], [-1.737, 4.666, -12.939], [-6.422, 3.765, -12.832], [-3.854, 2.94, -12.686], [2.867, 5.592, -12.665], [-1.222, 2.018, -12.64], [0.242, 6.562, -12.607], [-2.304, 7.329, -12.6], [0.741, 3.838, -12.56], [-4.411, 5.541, -12.55], [-4.662, 2.655, -10.33], [1.567, 2.737, -10.307], [0.019, 5.368, -10.289], [-3.131, 5.397, -10.288], [6.18, 5.352, -10.283], [-1.542, 2.693, -10.247], [3.132, 5.366, -10.228], [-6.224, 3.596, -9.779], [-3.112, 3.588, -9.697], [1.564, 6.267, -9.666], [-1.554, 6.249, -9.669], [0.007, 3.589, -9.644], [-1.545, 0.902, -9.644], [3.106, 3.588, -9.624], [-6.215, 3.59, -7.789], [-3.108, 3.59, -7.76], [1.553, 6.276, -7.745], [-1.552, 6.265, -7.745], [0.002, 3.59, -7.733], [-1.552, 0.899, -7.729], [3.106, 3.584, -7.719], [-4.667, 2.697, -7.2], [-7.755, 2.687, -7.193], [1.55, 2.677, -7.178], [-1.558, 2.695, -7.175], [0.004, 5.381, -7.168], [-3.103, 5.375, -7.169], [3.106, 5.382, -7.166], [-4.661, 2.693, -5.275], [-3.104, 5.377, -5.261], [-1.555, 2.692, -5.263], [0.002, 5.381, -5.26], [0.006, -0.001, -5.271], [1.552, 2.683, -5.264], [3.106, 5.381, -5.258], [-6.211, 3.583, -4.685], [3.104, 3.584, -4.688], [-3.109, 3.584, -4.686], [-1.553, 6.277, -4.686], [-1.549, 0.896, -4.69], [0.0, 3.585, -4.687], [1.553, 6.28, -4.687], [-6.212, 3.586, -2.781], [3.106, 3.586, -2.781], [-3.106, 3.586, -2.781], [-1.553, 6.276, -2.781], [-1.553, 0.897, -2.781], [0.0, 3.586, -2.781], [1.553, 6.276, -2.781], [-4.659, 2.69, -2.193], [-3.106, 5.38, -2.193], [-1.553, 2.69, -2.193], [0.0, 5.38, -2.193], [0.0, 0.0, -2.193], [1.553, 2.69, -2.193], [3.106, 5.38, -2.193], [-4.659, 2.69, -0.294], [-3.106, 5.38, -0.294], [-1.553, 2.69, -0.294], [0.0, 5.38, -0.294], [0.0, 0.0, -0.294], [1.553, 2.69, -0.294], [3.106, 5.38, -0.294], [-6.212, 3.586, 0.294], [3.106, 3.586, 0.294], [-3.106, 3.586, 0.294], [-1.553, 6.276, 0.294], [-1.553, 0.897, 0.294], [0.0, 3.586, 0.294], [1.553, 6.276, 0.294], [-6.212, 3.586, 2.193], [3.106, 3.586, 2.193], [-3.106, 3.586, 2.193], [-1.553, 6.276, 2.193], [-1.553, 0.897, 2.193], [0.0, 3.586, 2.193], [1.553, 6.276, 2.193], [-4.659, 2.69, 2.781], [-3.106, 5.38, 2.781], [-1.553, 2.69, 2.781], [0.0, 5.38, 2.781], [0.0, 0.0, 2.781], [1.553, 2.69, 2.781], [3.106, 5.38, 2.781], [-4.648, 2.688, 4.672], [-3.111, 5.372, 4.673], [-1.555, 2.699, 4.673], [0.0, 5.377, 4.675], [0.0, -0.001, 4.677], [1.556, 2.691, 4.675], [3.105, 5.381, 4.674], [-6.198, 3.583, 5.263], [3.11, 3.587, 5.284], [-3.106, 3.586, 5.315], [-1.561, 6.264, 5.266], [-1.558, 0.909, 5.264], [-0.0, 3.583, 5.286], [1.55, 6.278, 5.283], [-6.184, 3.578, 7.139], [-1.562, 0.927, 7.142], [-1.573, 6.254, 7.145], [1.548, 6.279, 7.172], [3.109, 3.588, 7.174], [0.002, 3.583, 7.178], [-3.104, 3.587, 7.225], [-0.002, 0.001, 7.659], [1.562, 2.671, 7.757], [-0.012, 5.383, 7.762], [3.113, 5.392, 7.758], [-4.656, 2.676, 7.835], [-1.54, 2.7, 7.839], [-3.12, 5.385, 7.839], [-1.555, 8.062, 9.481], [1.547, 2.612, 9.631], [3.162, 5.408, 9.63], [-0.047, 5.417, 9.642], [-4.681, 2.646, 9.748], [-3.131, 5.424, 9.756], [-1.494, 2.695, 9.761], [-1.562, 6.362, 10.233], [-1.475, 0.861, 10.233], [-6.283, 3.52, 10.241], [0.113, 3.639, 10.265], [2.999, 3.646, 10.276], [1.559, 6.17, 10.286], [-3.104, 3.585, 10.333], [1.564, 4.433, 11.757], [-7.68, 2.706, 12.045], [-3.082, 3.599, 12.271], [-2.4, 0.958, 12.298], [-1.102, 5.484, 12.312], [4.001, 3.55, 12.312], [-0.461, 2.806, 12.314], [-5.686, 4.377, 12.32], [1.115, 7.015, 12.329], [2.954, 4.893, 14.414], [-2.169, 6.724, 14.432], [-6.277, 2.952, 14.446], [-1.624, 3.978, 14.463], [1.04, 3.074, 14.46], [-3.595, 2.209, 14.457], [-1.039, 1.315, 14.477], [0.413, 5.724, 14.52], [-4.224, 4.888, 14.519], [-0.626, 6.966, 16.65], [2.525, 3.397, 16.63], [-2.133, 2.502, 16.654], [-2.688, 5.184, 16.656], [0.428, 1.564, 16.644], [1.944, 6.07, 16.654], [-4.703, 3.418, 16.65], [4.578, 5.229, 16.64], [-0.05, 4.294, 16.665], [-0.117, 0.129, 18.828], [1.444, 4.631, 18.852], [-3.212, 3.724, 18.827], [4.011, 3.71, 18.856], [-0.655, 2.799, 18.857], [-5.328, 1.921, 18.843], [1.993, 1.961, 18.855], [-2.678, 1.066, 18.847], [-1.122, 5.541, 18.856], [-1.214, 1.403, 21.075], [0.372, 5.869, 21.012], [-4.325, 4.995, 21.085], [2.926, 4.95, 21.033], [-1.751, 4.063, 21.038], [-6.396, 3.146, 21.049], [0.904, 3.209, 21.034], [-3.753, 2.312, 21.023], [-2.193, 6.788, 21.069]]}, "structure_relaxed_in_r2scan": {"lattice_angstrom": [[6.212, 5.38, 0.0], [-7.765, 2.69, 0.0], [3.327, -0.009, 38.129]], "species": ["V", "V", "V", "Pd", "Pd", "Pd", "Pd", "Pd", "Pd", "V", "V", "Pd", "Pd", "Pd", "Pd", "Pd", "Pd", "Pd", "Al", "Al", "Al", "Al", "Al", "Al", "Al", "N", "N", "N", "N", "N", "N", "N", "Al", "Al", "Al", "Al", "Al", "Al", "Al", "N", "N", "N", "N", "N", "N", "N", "Al", "Al", "Al", "Al", "Al", "Al", "Al", "N", "N", "N", "N", "N", "N", "N", "Al", "Al", "Al", "Al", "Al", "Al", "Al", "N", "N", "N", "N", "N", "N", "N", "Al", "Al", "Al", "Al", "Al", "Al", "Al", "N", "N", "N", "N", "N", "N", "N", "Al", "Al", "Al", "Al", "Al", "Al", "Al", "N", "N", "N", "N", "N", "N", "N", "Al", "Al", "Al", "Al", "Al", "Al", "Al", "N", "N", "N", "N", "N", "N", "N", "Al", "Al", "Al", "Al", "Al", "Al", "Al", "N", "N", "N", "N", "N", "N", "N", "Al", "Al", "Al", "Al", "Al", "Al", "Al", "N", "N", "N", "N", "N", "N", "N", "V", "V", "V", "Pd", "Pd", "Pd", "Pd", "Pd", "Pd", "Pd", "Pd", "Pd", "Pd", "Pd", "Pd", "V", "V", "V", "V", "V", "V", "Pd", "Pd", "Pd", "Pd", "Pd", "Pd", "V", "V", "V", "Pd", "Pd", "Pd", "Pd", "Pd", "Pd", "V", "V", "V", "Pd", "Pd", "Pd", "Pd", "Pd", "Pd"], "cartesian_positions_angstrom": [[-0.823, 3.511, -14.855], [-5.476, 2.658, -14.851], [3.822, 4.428, -14.896], [-2.887, 1.706, -14.935], [1.251, 5.319, -14.936], [-3.393, 4.467, -14.916], [-1.356, 6.201, -14.916], [-0.273, 0.833, -14.92], [1.748, 2.623, -14.862], [-1.768, 4.644, -12.946], [-6.429, 3.734, -12.885], [-3.877, 2.912, -12.697], [2.832, 5.564, -12.708], [-1.282, 2.02, -12.657], [0.197, 6.51, -12.651], [-2.336, 7.358, -12.643], [0.732, 3.82, -12.575], [-4.423, 5.541, -12.579], [-4.657, 2.668, -10.334], [1.561, 2.733, -10.296], [0.025, 5.376, -10.302], [-3.146, 5.394, -10.272], [6.184, 5.347, -10.314], [-1.537, 2.693, -10.256], [3.131, 5.37, -10.264], [-6.224, 3.594, -9.757], [-3.105, 3.591, -9.678], [1.569, 6.276, -9.66], [-1.559, 6.245, -9.671], [0.005, 3.594, -9.634], [-1.545, 0.897, -9.644], [3.098, 3.596, -9.615], [-6.214, 3.588, -7.803], [-3.104, 3.588, -7.767], [1.559, 6.277, -7.761], [-1.55, 6.266, -7.764], [0.005, 3.59, -7.743], [-1.548, 0.896, -7.75], [3.106, 3.587, -7.728], [-4.665, 2.697, -7.19], [-7.754, 2.686, -7.186], [1.552, 2.678, -7.171], [-1.554, 2.692, -7.168], [0.006, 5.383, -7.164], [-3.102, 5.377, -7.164], [3.109, 5.384, -7.157], [-4.661, 2.693, -5.28], [-3.102, 5.378, -5.266], [-1.553, 2.69, -5.268], [0.004, 5.382, -5.267], [0.007, -0.001, -5.277], [1.553, 2.683, -5.269], [3.108, 5.382, -5.262], [-6.211, 3.584, -4.68], [3.106, 3.585, -4.682], [-3.107, 3.584, -4.682], [-1.551, 6.277, -4.681], [-1.547, 0.896, -4.683], [0.002, 3.587, -4.682], [1.555, 6.281, -4.681], [-6.212, 3.586, -2.781], [3.106, 3.586, -2.781], [-3.106, 3.586, -2.781], [-1.553, 6.276, -2.781], [-1.553, 0.897, -2.781], [0.0, 3.586, -2.781], [1.553, 6.276, -2.781], [-4.659, 2.69, -2.193], [-3.106, 5.38, -2.193], [-1.553, 2.69, -2.193], [0.0, 5.38, -2.193], [0.0, 0.0, -2.193], [1.553, 2.69, -2.193], [3.106, 5.38, -2.193], [-4.659, 2.69, -0.294], [-3.106, 5.38, -0.294], [-1.553, 2.69, -0.294], [0.0, 5.38, -0.294], [0.0, 0.0, -0.294], [1.553, 2.69, -0.294], [3.106, 5.38, -0.294], [-6.212, 3.586, 0.294], [3.106, 3.586, 0.294], [-3.106, 3.586, 0.294], [-1.553, 6.276, 0.294], [-1.553, 0.897, 0.294], [0.0, 3.586, 0.294], [1.553, 6.276, 0.294], [-6.212, 3.586, 2.193], [3.106, 3.586, 2.193], [-3.106, 3.586, 2.193], [-1.553, 6.276, 2.193], [-1.553, 0.897, 2.193], [0.0, 3.586, 2.193], [1.553, 6.276, 2.193], [-4.659, 2.69, 2.781], [-3.106, 5.38, 2.781], [-1.553, 2.69, 2.781], [0.0, 5.38, 2.781], [0.0, 0.0, 2.781], [1.553, 2.69, 2.781], [3.106, 5.38, 2.781], [-4.656, 2.688, 4.678], [-3.109, 5.374, 4.681], [-1.557, 2.691, 4.677], [-0.004, 5.377, 4.683], [-0.001, -0.003, 4.686], [1.552, 2.685, 4.681], [3.106, 5.38, 4.679], [-6.206, 3.58, 5.27], [3.105, 3.587, 5.264], [-3.107, 3.582, 5.288], [-1.562, 6.27, 5.271], [-1.555, 0.903, 5.27], [-0.005, 3.58, 5.266], [1.552, 6.276, 5.264], [-6.201, 3.574, 7.17], [-1.554, 0.911, 7.169], [-1.573, 6.264, 7.174], [1.554, 6.272, 7.16], [3.101, 3.584, 7.161], [-0.004, 3.581, 7.163], [-3.111, 3.58, 7.198], [-0.006, -0.001, 7.72], [1.551, 2.685, 7.734], [0.0, 5.375, 7.723], [3.109, 5.381, 7.746], [-4.655, 2.668, 7.798], [-1.549, 2.699, 7.809], [-3.134, 5.371, 7.785], [-1.552, 8.054, 9.606], [1.552, 2.644, 9.624], [3.135, 5.396, 9.64], [-0.038, 5.398, 9.609], [-4.694, 2.645, 9.72], [-3.146, 5.413, 9.705], [-1.507, 2.692, 9.734], [-1.568, 6.273, 10.13], [-1.524, 0.877, 10.229], [-6.238, 3.571, 10.185], [0.083, 3.632, 10.242], [3.028, 3.63, 10.247], [1.541, 6.193, 10.258], [-3.125, 3.584, 10.304], [1.462, 4.466, 11.837], [-7.849, 2.844, 12.453], [-3.116, 3.646, 12.209], [-2.479, 1.046, 12.258], [-1.249, 5.608, 12.227], [3.897, 3.609, 12.301], [-0.524, 2.91, 12.293], [-5.784, 4.344, 12.272], [1.062, 7.018, 12.344], [2.94, 4.934, 14.41], [-2.201, 6.73, 14.453], [-6.291, 2.982, 14.495], [-1.642, 4.04, 14.442], [1.025, 3.103, 14.411], [-3.613, 2.263, 14.432], [-1.053, 1.336, 14.402], [0.397, 5.746, 14.468], [-4.252, 4.928, 14.5], [-0.633, 7.001, 16.671], [2.533, 3.428, 16.593], [-2.125, 2.52, 16.632], [-2.671, 5.195, 16.662], [0.434, 1.6, 16.639], [1.942, 6.101, 16.633], [-4.681, 3.436, 16.642], [4.581, 5.256, 16.622], [-0.042, 4.307, 16.633], [-0.066, 0.132, 18.806], [1.483, 4.631, 18.843], [-3.187, 3.753, 18.855], [4.054, 3.729, 18.841], [-0.621, 2.817, 18.846], [-5.282, 1.926, 18.837], [2.025, 1.973, 18.823], [-2.65, 1.075, 18.812], [-1.085, 5.537, 18.832], [-1.109, 1.37, 21.031], [0.453, 5.854, 21.0], [-4.211, 4.953, 21.018], [3.013, 4.936, 21.023], [-1.649, 4.044, 21.046], [-6.296, 3.131, 21.03], [0.984, 3.189, 21.016], [-3.655, 2.28, 21.005], [-2.108, 6.768, 21.029]]}}, {"contact_face": "(013)", "contact_strains_percent": [1.6, 0.7], "area_angstrom2": 58.5, "formula": "Al63N63Pd37V15", "electron_barrier_eV": 3.07, "hole_barrier_eV": 2.53, "interface_energy_J_per_m2": 2.27, "rough_electron_barrier_at_the_opposite_face_eV": 2.61, "k_mesh": [4, 4, 1], "largest_force_eV_per_angstrom": 0.088, "relaxation_settled": true, "thickest_mixed_layer_angstrom": 0.0, "contact_atoms": 52, "contact_atoms_over_3.6_angstrom_from_the_semiconductors": 36, "structure_from_the_learned_potential": {"lattice_angstrom": [[6.212, 5.38, 0.0], [-7.765, 2.69, 0.0], [-0.023, -0.433, 35.726]], "species": ["V", "V", "Pd", "Pd", "Pd", "V", "Pd", "Pd", "Pd", "Pd", "Pd", "Pd", "Pd", "Pd", "Pd", "Pd", "Al", "Al", "Al", "Al", "Al", "Al", "Al", "N", "N", "N", "N", "N", "N", "N", "Al", "Al", "Al", "Al", "Al", "Al", "Al", "N", "N", "N", "N", "N", "N", "N", "Al", "Al", "Al", "Al", "Al", "Al", "Al", "N", "N", "N", "N", "N", "N", "N", "Al", "Al", "Al", "Al", "Al", "Al", "Al", "N", "N", "N", "N", "N", "N", "N", "Al", "Al", "Al", "Al", "Al", "Al", "Al", "N", "N", "N", "N", "N", "N", "N", "Al", "Al", "Al", "Al", "Al", "Al", "Al", "N", "N", "N", "N", "N", "N", "N", "Al", "Al", "Al", "Al", "Al", "Al", "Al", "N", "N", "N", "N", "N", "N", "N", "Al", "Al", "Al", "Al", "Al", "Al", "Al", "N", "N", "N", "N", "N", "N", "N", "Al", "Al", "Al", "Al", "Al", "Al", "Al", "N", "N", "N", "N", "N", "N", "N", "V", "V", "V", "Pd", "Pd", "Pd", "Pd", "Pd", "Pd", "Pd", "Pd", "Pd", "Pd", "Pd", "Pd", "V", "V", "V", "Pd", "Pd", "Pd", "V", "V", "V", "Pd", "Pd", "Pd", "Pd", "Pd", "Pd", "V", "V", "V", "Pd", "Pd", "Pd"], "cartesian_positions_angstrom": [[0.328, 0.112, -14.38], [-4.963, 2.311, -14.472], [-0.406, 2.618, -14.802], [-2.851, 3.902, -14.745], [2.271, 2.083, -14.619], [1.784, 4.619, -14.53], [-2.746, 1.144, -14.327], [4.491, 3.982, -14.459], [-0.509, 5.663, -14.476], [-6.038, 3.439, -12.277], [1.48, 6.234, -12.366], [-1.026, 1.085, -12.357], [2.886, 3.739, -12.315], [0.081, 3.779, -12.394], [-1.634, 6.432, -12.213], [-3.095, 3.426, -12.197], [1.528, 2.718, -10.32], [3.104, 5.376, -10.313], [-1.532, 2.694, -10.283], [-0.0, 0.011, -10.254], [-0.003, 5.366, -10.296], [-3.111, 5.365, -10.306], [-4.64, 2.673, -10.238], [-1.577, 0.898, -9.677], [-6.201, 3.61, -9.684], [3.113, 3.576, -9.692], [1.552, 6.262, -9.666], [-3.092, 3.586, -9.655], [-1.555, 6.265, -9.678], [-0.006, 3.587, -9.645], [-1.56, 0.899, -7.743], [-6.208, 3.596, -7.743], [3.107, 3.585, -7.753], [1.552, 6.268, -7.734], [-1.554, 6.274, -7.744], [-3.1, 3.587, -7.73], [-0.0, 3.586, -7.729], [0.001, 0.002, -7.194], [3.106, 5.374, -7.18], [-4.659, 2.688, -7.186], [-3.107, 5.381, -7.181], [1.558, 2.692, -7.177], [-1.552, 2.686, -7.171], [-0.003, 5.381, -7.174], [-4.659, 2.689, -5.264], [-3.106, 5.381, -5.262], [-1.552, 2.688, -5.258], [-0.0, 5.38, -5.26], [0.001, 0.0, -5.268], [1.556, 2.69, -5.261], [3.107, 5.377, -5.262], [-6.212, 3.585, -4.692], [3.106, 3.586, -4.688], [-3.107, 3.586, -4.691], [-1.554, 6.278, -4.691], [-1.552, 0.894, -4.69], [0.001, 3.586, -4.689], [1.554, 6.276, -4.691], [-6.212, 3.586, -2.781], [3.106, 3.586, -2.781], [-3.106, 3.586, -2.781], [-1.553, 6.276, -2.781], [-1.553, 0.897, -2.781], [0.0, 3.586, -2.781], [1.553, 6.276, -2.781], [-4.659, 2.69, -2.193], [-3.106, 5.38, -2.193], [-1.553, 2.69, -2.193], [0.0, 5.38, -2.193], [0.0, 0.0, -2.193], [1.553, 2.69, -2.193], [3.106, 5.38, -2.193], [-4.659, 2.69, -0.294], [-3.106, 5.38, -0.294], [-1.553, 2.69, -0.294], [0.0, 5.38, -0.294], [0.0, 0.0, -0.294], [1.553, 2.69, -0.294], [3.106, 5.38, -0.294], [-6.212, 3.586, 0.294], [3.106, 3.586, 0.294], [-3.106, 3.586, 0.294], [-1.553, 6.276, 0.294], [-1.553, 0.897, 0.294], [0.0, 3.586, 0.294], [1.553, 6.276, 0.294], [-6.212, 3.586, 2.193], [3.106, 3.586, 2.193], [-3.106, 3.586, 2.193], [-1.553, 6.276, 2.193], [-1.553, 0.897, 2.193], [0.0, 3.586, 2.193], [1.553, 6.276, 2.193], [-4.659, 2.69, 2.781], [-3.106, 5.38, 2.781], [-1.553, 2.69, 2.781], [0.0, 5.38, 2.781], [0.0, 0.0, 2.781], [1.553, 2.69, 2.781], [3.106, 5.38, 2.781], [-4.659, 2.69, 4.672], [-3.104, 5.383, 4.68], [-1.547, 2.693, 4.674], [-0.003, 5.38, 4.679], [-0.001, -0.006, 4.674], [1.555, 2.694, 4.677], [3.106, 5.375, 4.674], [-6.217, 3.587, 5.266], [3.108, 3.585, 5.29], [-3.105, 3.586, 5.266], [-1.553, 6.274, 5.298], [-1.553, 0.897, 5.266], [0.004, 3.59, 5.289], [1.553, 6.274, 5.269], [-1.56, 0.907, 7.145], [-6.23, 3.598, 7.146], [-3.105, 3.591, 7.148], [1.554, 6.268, 7.153], [0.015, 3.598, 7.19], [3.114, 3.571, 7.194], [-1.553, 6.261, 7.206], [-4.675, 2.693, 7.724], [-1.556, 2.694, 7.75], [3.116, 5.388, 7.766], [-0.018, 0.016, 7.768], [1.556, 2.674, 7.792], [-3.106, 5.35, 7.799], [0.026, 5.393, 7.803], [-4.678, 2.698, 9.566], [-1.504, 2.765, 9.624], [6.166, 5.346, 9.635], [3.113, 5.332, 9.646], [1.556, 2.709, 9.707], [-3.12, 5.334, 9.73], [0.028, 5.38, 9.733], [-1.568, 6.262, 10.144], [3.117, 3.58, 10.204], [0.018, 3.591, 10.231], [1.647, 6.348, 10.282], [-6.235, 3.524, 10.275], [-3.136, 3.477, 10.283], [-1.585, 0.982, 10.311], [-3.204, 1.881, 11.723], [-6.173, 2.974, 12.1], [-0.986, 1.065, 12.174], [-1.735, 6.59, 12.245], [3.348, 4.526, 12.288], [0.886, 5.785, 12.326], [-1.27, 3.742, 12.463], [-3.952, 4.396, 12.538], [1.214, 2.81, 12.548], [-4.779, 2.216, 14.248], [-2.303, 1.098, 14.279], [-7.448, 2.915, 14.382], [-0.676, 5.513, 14.632], [-3.29, 6.322, 14.61], [1.874, 4.622, 14.68], [-2.635, 3.675, 14.624], [-0.236, 2.813, 14.661], [-5.445, 4.68, 14.658], [-1.258, 3.95, 16.77], [-3.846, 4.81, 16.744], [1.354, 3.038, 16.785], [3.472, 4.787, 16.804], [0.795, 5.688, 16.811], [-1.858, 6.64, 16.815], [-5.952, 2.931, 16.692], [-0.776, 1.199, 16.741], [-3.368, 2.034, 16.682], [-0.218, 7.014, 19.053], [4.987, 5.327, 19.108], [2.311, 6.045, 18.964], [-1.947, 2.473, 18.839], [-4.4, 3.346, 18.853], [0.939, 1.506, 18.848], [2.906, 3.336, 19.018], [0.29, 4.106, 19.005], [-2.265, 5.153, 18.956]]}, "structure_relaxed_in_r2scan": {"lattice_angstrom": [[6.212, 5.38, 0.0], [-7.765, 2.69, 0.0], [0.02, -0.281, 35.748]], "species": ["V", "V", "Pd", "Pd", "Pd", "V", "Pd", "Pd", "Pd", "Pd", "Pd", "Pd", "Pd", "Pd", "Pd", "Pd", "Al", "Al", "Al", "Al", "Al", "Al", "Al", "N", "N", "N", "N", "N", "N", "N", "Al", "Al", "Al", "Al", "Al", "Al", "Al", "N", "N", "N", "N", "N", "N", "N", "Al", "Al", "Al", "Al", "Al", "Al", "Al", "N", "N", "N", "N", "N", "N", "N", "Al", "Al", "Al", "Al", "Al", "Al", "Al", "N", "N", "N", "N", "N", "N", "N", "Al", "Al", "Al", "Al", "Al", "Al", "Al", "N", "N", "N", "N", "N", "N", "N", "Al", "Al", "Al", "Al", "Al", "Al", "Al", "N", "N", "N", "N", "N", "N", "N", "Al", "Al", "Al", "Al", "Al", "Al", "Al", "N", "N", "N", "N", "N", "N", "N", "Al", "Al", "Al", "Al", "Al", "Al", "Al", "N", "N", "N", "N", "N", "N", "N", "Al", "Al", "Al", "Al", "Al", "Al", "Al", "N", "N", "N", "N", "N", "N", "N", "V", "V", "V", "Pd", "Pd", "Pd", "Pd", "Pd", "Pd", "Pd", "Pd", "Pd", "Pd", "Pd", "Pd", "V", "V", "V", "Pd", "Pd", "Pd", "V", "V", "V", "Pd", "Pd", "Pd", "Pd", "Pd", "Pd", "V", "V", "V", "Pd", "Pd", "Pd"], "cartesian_positions_angstrom": [[0.375, 0.005, -14.411], [-5.076, 2.184, -14.487], [-0.427, 2.538, -14.843], [-2.947, 3.704, -14.798], [2.272, 2.058, -14.669], [1.696, 4.628, -14.55], [-2.758, 0.996, -14.285], [4.516, 3.856, -14.483], [-0.638, 5.505, -14.493], [-5.988, 3.484, -12.301], [1.369, 6.296, -12.377], [-0.968, 1.138, -12.396], [2.881, 3.85, -12.358], [0.127, 3.762, -12.443], [-1.658, 6.433, -12.222], [-3.016, 3.578, -12.224], [1.526, 2.738, -10.347], [3.102, 5.371, -10.323], [-1.534, 2.695, -10.308], [0.0, 0.029, -10.291], [0.0, 5.361, -10.313], [-3.116, 5.364, -10.306], [-4.638, 2.682, -10.277], [-1.58, 0.897, -9.668], [-6.203, 3.619, -9.681], [3.113, 3.574, -9.669], [1.557, 6.267, -9.661], [-3.096, 3.58, -9.635], [-1.551, 6.277, -9.676], [-0.012, 3.589, -9.627], [-1.561, 0.9, -7.766], [-6.206, 3.601, -7.772], [3.107, 3.585, -7.767], [1.553, 6.274, -7.76], [-1.552, 6.278, -7.769], [-3.099, 3.586, -7.745], [-0.002, 3.587, -7.744], [0.003, 0.006, -7.188], [3.105, 5.377, -7.17], [-4.661, 2.691, -7.175], [-3.103, 5.384, -7.17], [1.557, 2.695, -7.166], [-1.553, 2.686, -7.157], [-0.002, 5.385, -7.168], [-4.661, 2.691, -5.272], [-3.105, 5.383, -5.27], [-1.553, 2.688, -5.263], [-0.001, 5.383, -5.269], [0.001, 0.002, -5.278], [1.555, 2.691, -5.268], [3.106, 5.379, -5.27], [-6.213, 3.587, -4.682], [3.107, 3.587, -4.679], [-3.107, 3.588, -4.682], [-1.553, 6.28, -4.682], [-1.552, 0.895, -4.681], [0.001, 3.588, -4.68], [1.554, 6.277, -4.682], [-6.212, 3.586, -2.781], [3.106, 3.586, -2.781], [-3.106, 3.586, -2.781], [-1.553, 6.276, -2.781], [-1.553, 0.897, -2.781], [0.0, 3.586, -2.781], [1.553, 6.276, -2.781], [-4.659, 2.69, -2.193], [-3.106, 5.38, -2.193], [-1.553, 2.69, -2.193], [0.0, 5.38, -2.193], [0.0, 0.0, -2.193], [1.553, 2.69, -2.193], [3.106, 5.38, -2.193], [-4.659, 2.69, -0.294], [-3.106, 5.38, -0.294], [-1.553, 2.69, -0.294], [0.0, 5.38, -0.294], [0.0, 0.0, -0.294], [1.553, 2.69, -0.294], [3.106, 5.38, -0.294], [-6.212, 3.586, 0.294], [3.106, 3.586, 0.294], [-3.106, 3.586, 0.294], [-1.553, 6.276, 0.294], [-1.553, 0.897, 0.294], [0.0, 3.586, 0.294], [1.553, 6.276, 0.294], [-6.212, 3.586, 2.193], [3.106, 3.586, 2.193], [-3.106, 3.586, 2.193], [-1.553, 6.276, 2.193], [-1.553, 0.897, 2.193], [0.0, 3.586, 2.193], [1.553, 6.276, 2.193], [-4.659, 2.69, 2.781], [-3.106, 5.38, 2.781], [-1.553, 2.69, 2.781], [0.0, 5.38, 2.781], [0.0, 0.0, 2.781], [1.553, 2.69, 2.781], [3.106, 5.38, 2.781], [-4.66, 2.684, 4.681], [-3.105, 5.377, 4.688], [-1.548, 2.687, 4.683], [-0.005, 5.373, 4.689], [-0.003, -0.011, 4.682], [1.553, 2.689, 4.685], [3.105, 5.369, 4.683], [-6.218, 3.582, 5.255], [3.106, 3.578, 5.281], [-3.105, 3.58, 5.256], [-1.554, 6.27, 5.288], [-1.555, 0.891, 5.257], [0.003, 3.582, 5.281], [1.552, 6.268, 5.258], [-1.56, 0.894, 7.151], [-6.232, 3.588, 7.147], [-3.102, 3.58, 7.152], [1.55, 6.254, 7.154], [0.011, 3.581, 7.2], [3.111, 3.559, 7.199], [-1.554, 6.255, 7.21], [-4.675, 2.681, 7.697], [-1.559, 2.678, 7.74], [3.112, 5.374, 7.745], [-0.015, 0.007, 7.756], [1.556, 2.661, 7.781], [-3.106, 5.342, 7.777], [0.018, 5.376, 7.777], [-4.674, 2.685, 9.549], [-1.512, 2.731, 9.639], [6.16, 5.342, 9.646], [3.105, 5.327, 9.642], [1.543, 2.689, 9.72], [-3.12, 5.318, 9.724], [0.021, 5.361, 9.722], [-1.57, 6.253, 10.125], [3.112, 3.567, 10.18], [0.006, 3.573, 10.212], [1.624, 6.323, 10.234], [-6.218, 3.504, 10.27], [-3.134, 3.475, 10.243], [-1.591, 0.941, 10.272], [-3.286, 1.916, 11.736], [-6.113, 2.862, 12.06], [-1.237, 0.829, 12.214], [-1.713, 6.558, 12.238], [3.275, 4.318, 12.253], [0.93, 5.734, 12.311], [-1.281, 3.687, 12.496], [-3.965, 4.353, 12.554], [1.111, 2.595, 12.62], [-4.781, 2.228, 14.232], [-2.336, 1.129, 14.344], [-7.435, 3.06, 14.312], [-0.675, 5.617, 14.674], [-3.285, 6.44, 14.62], [1.844, 4.628, 14.641], [-2.639, 3.75, 14.653], [-0.345, 2.915, 14.702], [-5.318, 4.718, 14.669], [-1.232, 4.032, 16.807], [-3.817, 4.912, 16.772], [1.348, 3.089, 16.782], [3.417, 4.878, 16.823], [0.875, 5.739, 16.803], [-1.827, 6.724, 16.812], [-5.938, 3.026, 16.651], [-0.784, 1.254, 16.719], [-3.361, 2.167, 16.699], [-0.167, 7.121, 19.02], [5.02, 5.409, 19.118], [2.372, 6.188, 18.986], [-1.894, 2.556, 18.84], [-4.402, 3.476, 18.805], [0.965, 1.603, 18.84], [2.933, 3.456, 19.035], [0.344, 4.235, 19.013], [-2.253, 5.235, 18.965]]}}, {"contact_face": "(001)", "contact_strains_percent": [-1.1, -3.9], "area_angstrom2": 58.5, "formula": "Al63N63Pd36V18", "electron_barrier_eV": 2.25, "hole_barrier_eV": 3.36, "interface_energy_J_per_m2": 1.95, "rough_electron_barrier_at_the_opposite_face_eV": 2.61, "k_mesh": [6, 4, 1], "largest_force_eV_per_angstrom": 0.058, "relaxation_settled": true, "thickest_mixed_layer_angstrom": 0.0, "contact_atoms": 54, "contact_atoms_over_3.6_angstrom_from_the_semiconductors": 34, "structure_from_the_learned_potential": {"lattice_angstrom": [[4.659, 2.69, 0.0], [-7.765, 8.069, 0.0], [-0.462, 1.088, 35.956]], "species": ["V", "V", "V", "V", "V", "V", "Pd", "Pd", "Pd", "Pd", "Pd", "Pd", "Pd", "Pd", "Pd", "Pd", "Pd", "Pd", "Al", "Al", "Al", "Al", "Al", "Al", "Al", "N", "N", "N", "N", "N", "N", "N", "Al", "Al", "Al", "Al", "Al", "Al", "Al", "N", "N", "N", "N", "N", "N", "N", "Al", "Al", "Al", "Al", "Al", "Al", "Al", "N", "N", "N", "N", "N", "N", "N", "Al", "Al", "Al", "Al", "Al", "Al", "Al", "N", "N", "N", "N", "N", "N", "N", "Al", "Al", "Al", "Al", "Al", "Al", "Al", "N", "N", "N", "N", "N", "N", "N", "Al", "Al", "Al", "Al", "Al", "Al", "Al", "N", "N", "N", "N", "N", "N", "N", "Al", "Al", "Al", "Al", "Al", "Al", "Al", "N", "N", "N", "N", "N", "N", "N", "Al", "Al", "Al", "Al", "Al", "Al", "Al", "N", "N", "N", "N", "N", "N", "N", "Al", "Al", "Al", "Al", "Al", "Al", "Al", "N", "N", "N", "N", "N", "N", "N", "V", "V", "V", "V", "V", "V", "Pd", "Pd", "Pd", "Pd", "Pd", "Pd", "Pd", "Pd", "Pd", "Pd", "Pd", "Pd", "V", "V", "V", "V", "V", "V", "Pd", "Pd", "Pd", "Pd", "Pd", "Pd", "Pd", "Pd", "Pd", "Pd", "Pd", "Pd"], "cartesian_positions_angstrom": [[-4.219, 10.127, -15.665], [1.76, 5.188, -14.916], [-2.381, 6.988, -14.964], [-6.539, 8.787, -15.661], [-0.591, 3.825, -14.868], [-4.74, 5.629, -14.917], [1.642, 2.667, -14.058], [-0.676, 1.317, -14.04], [-4.624, 8.141, -14.089], [-2.296, 9.502, -14.066], [-0.324, 6.086, -13.376], [-2.659, 4.754, -13.373], [-2.642, 7.382, -12.366], [1.966, 4.788, -12.35], [-4.921, 6.035, -12.3], [-4.224, 10.082, -12.204], [-0.339, 3.486, -12.282], [-6.523, 8.753, -12.137], [1.589, 2.679, -10.336], [-4.646, 8.099, -10.329], [0.026, 5.367, -10.392], [-3.104, 5.409, -10.4], [-1.542, 8.064, -10.18], [-1.552, 2.703, -10.166], [4.644, 2.68, -10.089], [-4.642, 6.301, -9.691], [-1.53, 6.237, -9.743], [0.036, 3.586, -9.687], [-3.129, 3.628, -9.739], [1.569, 0.904, -9.627], [-3.099, 8.937, -9.615], [3.084, 3.604, -9.617], [-4.648, 6.283, -7.753], [0.013, 3.591, -7.749], [-1.546, 6.254, -7.786], [1.562, 0.901, -7.71], [-3.123, 3.605, -7.782], [-3.111, 8.946, -7.701], [3.085, 3.591, -7.701], [-1.538, 8.051, -7.199], [-1.561, 2.712, -7.2], [-7.769, 8.067, -7.176], [-3.1, 5.384, -7.194], [0.006, 5.381, -7.195], [-4.663, 8.06, -7.152], [1.543, 2.688, -7.15], [-4.66, 8.062, -5.248], [-3.101, 5.38, -5.274], [-1.545, 8.059, -5.272], [-1.557, 2.701, -5.272], [0.002, 5.383, -5.274], [0.0, -0.0, -5.257], [1.547, 2.692, -5.246], [1.552, 0.895, -4.682], [-4.658, 6.268, -4.688], [-3.1, 8.962, -4.693], [-3.108, 3.589, -4.692], [-1.552, 6.272, -4.69], [3.106, 3.592, -4.693], [-0.005, 3.591, -4.688], [1.553, 0.897, -2.781], [-4.659, 6.276, -2.781], [-3.106, 8.966, -2.781], [-3.106, 3.586, -2.781], [-1.553, 6.276, -2.781], [3.106, 3.586, -2.781], [0.0, 3.586, -2.781], [-4.659, 8.069, -2.193], [-3.106, 5.38, -2.193], [-1.553, 8.069, -2.193], [-1.553, 2.69, -2.193], [0.0, 5.38, -2.193], [0.0, 0.0, -2.193], [1.553, 2.69, -2.193], [-4.659, 8.069, -0.294], [-3.106, 5.38, -0.294], [-1.553, 8.069, -0.294], [-1.553, 2.69, -0.294], [0.0, 5.38, -0.294], [0.0, 0.0, -0.294], [1.553, 2.69, -0.294], [1.553, 0.897, 0.294], [-4.659, 6.276, 0.294], [-3.106, 8.966, 0.294], [-3.106, 3.586, 0.294], [-1.553, 6.276, 0.294], [3.106, 3.586, 0.294], [0.0, 3.586, 0.294], [1.553, 0.897, 2.193], [-4.659, 6.276, 2.193], [-3.106, 8.966, 2.193], [-3.106, 3.586, 2.193], [-1.553, 6.276, 2.193], [3.106, 3.586, 2.193], [0.0, 3.586, 2.193], [-4.659, 8.069, 2.781], [-3.106, 5.38, 2.781], [-1.553, 8.069, 2.781], [-1.553, 2.69, 2.781], [0.0, 5.38, 2.781], [0.0, 0.0, 2.781], [1.553, 2.69, 2.781], [-4.657, 8.067, 4.671], [-3.106, 5.382, 4.669], [-1.552, 8.068, 4.672], [-1.553, 2.691, 4.663], [0.002, 5.383, 4.671], [0.002, -0.003, 4.669], [1.556, 2.69, 4.669], [1.553, 0.894, 5.28], [-4.659, 6.275, 5.295], [-3.105, 8.962, 5.289], [-3.101, 3.591, 5.285], [-1.556, 6.275, 5.288], [3.111, 3.589, 5.281], [-0.003, 3.586, 5.269], [-0.008, 3.589, 7.141], [-1.559, 6.268, 7.17], [-3.093, 3.598, 7.167], [1.546, 0.896, 7.158], [-3.103, 8.952, 7.172], [-4.662, 6.276, 7.181], [3.116, 3.593, 7.16], [0.016, 5.38, 7.745], [1.55, 2.704, 7.74], [-1.548, 8.052, 7.801], [-4.671, 8.078, 7.795], [-3.104, 10.742, 7.788], [-3.116, 5.385, 7.822], [-1.548, 2.691, 7.805], [0.045, 5.369, 9.597], [-1.513, 7.986, 9.678], [1.532, 2.763, 9.589], [-4.704, 8.124, 9.67], [-3.077, 10.712, 9.668], [-3.104, 5.418, 9.728], [-1.518, 2.706, 9.707], [-3.092, 3.6, 10.284], [1.494, 0.98, 10.239], [-3.088, 8.896, 10.273], [-4.7, 6.33, 10.294], [3.13, 3.561, 10.233], [-1.496, 6.185, 10.294], [-0.001, 3.614, 10.313], [-0.948, 4.955, 12.012], [-2.827, 8.274, 12.117], [0.869, 1.812, 11.968], [-5.226, 6.642, 12.146], [1.216, 6.162, 12.171], [2.978, 3.152, 12.093], [-1.259, 2.617, 13.318], [-3.11, 5.836, 13.321], [-7.321, 7.78, 13.328], [-4.946, 9.019, 13.341], [1.063, 3.956, 13.415], [-0.791, 7.177, 13.389], [-1.008, 4.86, 14.925], [0.774, 1.792, 15.136], [-2.91, 8.183, 14.968], [3.105, 3.132, 15.143], [-5.247, 6.83, 14.975], [-3.321, 3.515, 14.973], [-4.898, 8.917, 16.523], [0.985, 4.093, 16.486], [-0.793, 7.18, 16.085], [-7.226, 7.571, 16.531], [-1.33, 2.748, 16.493], [-3.125, 5.848, 16.064], [-5.033, 6.461, 17.708], [0.759, 1.814, 17.82], [-1.197, 5.19, 17.665], [-2.705, 7.809, 17.709], [3.085, 3.161, 17.82], [-3.524, 3.852, 17.682], [-4.811, 8.77, 19.234], [0.89, 4.269, 19.263], [-0.765, 7.134, 19.702], [-7.143, 7.429, 19.242], [-1.432, 2.915, 19.265], [-3.105, 5.81, 19.704]]}, "structure_relaxed_in_r2scan": {"lattice_angstrom": [[4.659, 2.69, 0.0], [-7.765, 8.069, 0.0], [-0.484, 1.11, 35.855]], "species": ["V", "V", "V", "V", "V", "V", "Pd", "Pd", "Pd", "Pd", "Pd", "Pd", "Pd", "Pd", "Pd", "Pd", "Pd", "Pd", "Al", "Al", "Al", "Al", "Al", "Al", "Al", "N", "N", "N", "N", "N", "N", "N", "Al", "Al", "Al", "Al", "Al", "Al", "Al", "N", "N", "N", "N", "N", "N", "N", "Al", "Al", "Al", "Al", "Al", "Al", "Al", "N", "N", "N", "N", "N", "N", "N", "Al", "Al", "Al", "Al", "Al", "Al", "Al", "N", "N", "N", "N", "N", "N", "N", "Al", "Al", "Al", "Al", "Al", "Al", "Al", "N", "N", "N", "N", "N", "N", "N", "Al", "Al", "Al", "Al", "Al", "Al", "Al", "N", "N", "N", "N", "N", "N", "N", "Al", "Al", "Al", "Al", "Al", "Al", "Al", "N", "N", "N", "N", "N", "N", "N", "Al", "Al", "Al", "Al", "Al", "Al", "Al", "N", "N", "N", "N", "N", "N", "N", "Al", "Al", "Al", "Al", "Al", "Al", "Al", "N", "N", "N", "N", "N", "N", "N", "V", "V", "V", "V", "V", "V", "Pd", "Pd", "Pd", "Pd", "Pd", "Pd", "Pd", "Pd", "Pd", "Pd", "Pd", "Pd", "V", "V", "V", "V", "V", "V", "Pd", "Pd", "Pd", "Pd", "Pd", "Pd", "Pd", "Pd", "Pd", "Pd", "Pd", "Pd"], "cartesian_positions_angstrom": [[-4.23, 10.129, -15.565], [1.76, 5.21, -14.984], [-2.375, 6.992, -15.052], [-6.539, 8.796, -15.542], [-0.609, 3.829, -14.936], [-4.756, 5.625, -14.996], [1.599, 2.754, -13.987], [-0.724, 1.387, -13.979], [-4.582, 8.069, -14.028], [-2.265, 9.434, -14.017], [-0.334, 6.1, -13.529], [-2.671, 4.774, -13.523], [-2.583, 7.273, -12.366], [1.878, 4.936, -12.361], [-4.89, 5.95, -12.334], [-4.236, 10.069, -12.235], [-0.41, 3.582, -12.324], [-6.538, 8.747, -12.185], [1.596, 2.684, -10.371], [-4.641, 8.106, -10.361], [0.027, 5.367, -10.398], [-3.103, 5.414, -10.41], [-1.551, 8.067, -10.219], [-1.552, 2.696, -10.215], [4.642, 2.679, -10.14], [-4.649, 6.306, -9.682], [-1.524, 6.241, -9.714], [0.035, 3.578, -9.684], [-3.122, 3.632, -9.715], [1.566, 0.906, -9.63], [-3.098, 8.943, -9.607], [3.089, 3.604, -9.615], [-4.652, 6.284, -7.775], [0.013, 3.588, -7.776], [-1.546, 6.257, -7.798], [1.56, 0.901, -7.74], [-3.119, 3.603, -7.798], [-3.11, 8.95, -7.725], [3.09, 3.59, -7.729], [-1.539, 8.054, -7.184], [-1.559, 2.709, -7.187], [-7.768, 8.068, -7.164], [-3.104, 5.386, -7.184], [0.006, 5.378, -7.186], [-4.664, 8.063, -7.148], [1.546, 2.689, -7.149], [-4.66, 8.063, -5.259], [-3.104, 5.38, -5.281], [-1.546, 8.061, -5.278], [-1.557, 2.699, -5.28], [0.002, 5.381, -5.282], [0.0, 0.0, -5.265], [1.547, 2.692, -5.259], [1.553, 0.897, -4.674], [-4.658, 6.27, -4.678], [-3.102, 8.963, -4.682], [-3.108, 3.589, -4.683], [-1.551, 6.273, -4.682], [3.106, 3.592, -4.682], [-0.005, 3.59, -4.679], [1.553, 0.897, -2.781], [-4.659, 6.276, -2.781], [-3.106, 8.966, -2.781], [-3.106, 3.586, -2.781], [-1.553, 6.276, -2.781], [3.106, 3.586, -2.781], [0.0, 3.586, -2.781], [-4.659, 8.069, -2.193], [-3.106, 5.38, -2.193], [-1.553, 8.069, -2.193], [-1.553, 2.69, -2.193], [0.0, 5.38, -2.193], [0.0, 0.0, -2.193], [1.553, 2.69, -2.193], [-4.659, 8.069, -0.294], [-3.106, 5.38, -0.294], [-1.553, 8.069, -0.294], [-1.553, 2.69, -0.294], [0.0, 5.38, -0.294], [0.0, 0.0, -0.294], [1.553, 2.69, -0.294], [1.553, 0.897, 0.294], [-4.659, 6.276, 0.294], [-3.106, 8.966, 0.294], [-3.106, 3.586, 0.294], [-1.553, 6.276, 0.294], [3.106, 3.586, 0.294], [0.0, 3.586, 0.294], [1.553, 0.897, 2.193], [-4.659, 6.276, 2.193], [-3.106, 8.966, 2.193], [-3.106, 3.586, 2.193], [-1.553, 6.276, 2.193], [3.106, 3.586, 2.193], [0.0, 3.586, 2.193], [-4.659, 8.069, 2.781], [-3.106, 5.38, 2.781], [-1.553, 8.069, 2.781], [-1.553, 2.69, 2.781], [0.0, 5.38, 2.781], [0.0, 0.0, 2.781], [1.553, 2.69, 2.781], [-4.657, 8.065, 4.682], [-3.106, 5.38, 4.68], [-1.551, 8.065, 4.684], [-1.552, 2.69, 4.671], [0.002, 5.382, 4.682], [0.004, -0.006, 4.678], [1.557, 2.688, 4.681], [1.555, 0.892, 5.268], [-4.658, 6.274, 5.281], [-3.103, 8.96, 5.276], [-3.098, 3.59, 5.273], [-1.554, 6.272, 5.277], [3.115, 3.588, 5.265], [-0.002, 3.585, 5.254], [-0.006, 3.585, 7.142], [-1.557, 6.264, 7.181], [-3.09, 3.597, 7.174], [1.55, 0.891, 7.166], [-3.101, 8.949, 7.178], [-4.659, 6.272, 7.187], [3.125, 3.593, 7.161], [0.02, 5.373, 7.72], [1.557, 2.704, 7.698], [-1.545, 8.049, 7.774], [-4.667, 8.073, 7.77], [-3.101, 10.739, 7.765], [-3.115, 5.383, 7.8], [-1.543, 2.69, 7.781], [0.048, 5.357, 9.593], [-1.514, 7.976, 9.675], [1.545, 2.759, 9.559], [-4.71, 8.135, 9.671], [-3.073, 10.702, 9.676], [-3.12, 5.421, 9.738], [-1.518, 2.703, 9.714], [-3.098, 3.598, 10.254], [1.488, 0.996, 10.185], [-3.079, 8.879, 10.242], [-4.718, 6.342, 10.273], [3.13, 3.557, 10.204], [-1.495, 6.172, 10.237], [0.016, 3.6, 10.268], [-0.989, 4.986, 11.997], [-2.86, 8.333, 12.132], [0.822, 1.868, 11.91], [-5.246, 6.666, 12.139], [1.209, 6.175, 12.153], [2.929, 3.189, 12.075], [-1.289, 2.637, 13.286], [-3.147, 5.856, 13.313], [-7.37, 7.834, 13.288], [-4.993, 9.061, 13.308], [1.025, 3.984, 13.391], [-0.822, 7.188, 13.364], [-1.042, 4.884, 14.881], [0.737, 1.822, 15.094], [-2.945, 8.206, 14.899], [3.067, 3.16, 15.082], [-5.28, 6.85, 14.902], [-3.362, 3.547, 14.905], [-4.933, 8.954, 16.46], [0.964, 4.116, 16.445], [-0.827, 7.205, 16.069], [-7.266, 7.613, 16.476], [-1.36, 2.767, 16.451], [-3.152, 5.876, 16.054], [-5.092, 6.534, 17.64], [0.728, 1.841, 17.793], [-1.203, 5.172, 17.606], [-2.76, 7.884, 17.644], [3.056, 3.184, 17.787], [-3.53, 3.834, 17.625], [-4.864, 8.831, 19.159], [0.883, 4.257, 19.189], [-0.797, 7.156, 19.542], [-7.198, 7.493, 19.163], [-1.44, 2.903, 19.19], [-3.143, 5.845, 19.544]]}}, {"contact_face": "(001)", "contact_strains_percent": [2.9, -1.1], "area_angstrom2": 41.8, "formula": "Al45N45Pd30V16", "electron_barrier_eV": 2.55, "hole_barrier_eV": 3.06, "interface_energy_J_per_m2": 2.01, "rough_electron_barrier_at_the_opposite_face_eV": 2.88, "k_mesh": [6, 4, 1], "largest_force_eV_per_angstrom": 0.114, "relaxation_settled": true, "thickest_mixed_layer_angstrom": 0.0, "contact_atoms": 46, "contact_atoms_over_3.6_angstrom_from_the_semiconductors": 32, "structure_from_the_learned_potential": {"lattice_angstrom": [[4.659, 2.69, 0.0], [-6.212, 5.38, 0.0], [1.448, -1.32, 38.566]], "species": ["V", "V", "V", "V", "Pd", "Pd", "Pd", "Pd", "Pd", "Pd", "Al", "Al", "Al", "Al", "Al", "N", "N", "N", "N", "N", "Al", "Al", "Al", "Al", "Al", "N", "N", "N", "N", "N", "Al", "Al", "Al", "Al", "Al", "N", "N", "N", "N", "N", "Al", "Al", "Al", "Al", "Al", "N", "N", "N", "N", "N", "Al", "Al", "Al", "Al", "Al", "N", "N", "N", "N", "N", "Al", "Al", "Al", "Al", "Al", "N", "N", "N", "N", "N", "Al", "Al", "Al", "Al", "Al", "N", "N", "N", "N", "N", "Al", "Al", "Al", "Al", "Al", "N", "N", "N", "N", "N", "Al", "Al", "Al", "Al", "Al", "N", "N", "N", "N", "N", "V", "V", "V", "V", "Pd", "Pd", "Pd", "Pd", "Pd", "Pd", "Pd", "Pd", "V", "V", "V", "V", "Pd", "Pd", "Pd", "Pd", "Pd", "Pd", "Pd", "Pd", "V", "V", "V", "V", "Pd", "Pd", "Pd", "Pd", "Pd", "Pd", "Pd", "Pd"], "cartesian_positions_angstrom": [[-0.456, 5.864, -14.455], [-2.844, 4.493, -14.449], [1.127, 2.316, -14.49], [3.446, 3.654, -14.446], [-0.944, 2.903, -12.846], [-5.626, 5.635, -12.831], [1.444, 4.116, -12.726], [2.812, 1.745, -12.683], [-1.308, 5.576, -12.234], [-3.488, 4.002, -12.176], [1.571, 2.694, -10.389], [-1.552, 2.7, -10.324], [-1.548, 8.062, -10.321], [-3.122, 5.421, -10.168], [0.024, 5.347, -10.145], [3.112, 3.59, -9.728], [1.529, 0.924, -9.68], [0.018, 3.55, -9.682], [-3.09, 3.59, -9.633], [-1.546, 6.286, -9.634], [3.104, 3.586, -7.785], [1.538, 0.913, -7.75], [0.008, 3.563, -7.75], [-3.096, 3.585, -7.71], [-1.553, 6.286, -7.711], [0.001, 5.367, -7.186], [-3.116, 5.386, -7.182], [-0.005, 0.01, -7.179], [-1.547, 2.68, -7.179], [1.563, 2.695, -7.177], [-3.111, 5.382, -5.261], [-1.548, 2.684, -5.264], [0.0, 5.373, -5.263], [-0.002, 0.007, -5.264], [1.558, 2.692, -5.265], [1.552, 0.898, -4.686], [-3.105, 3.585, -4.694], [-1.553, 6.277, -4.694], [3.106, 3.586, -4.681], [0.001, 3.584, -4.687], [1.553, 0.897, -2.781], [-3.106, 3.586, -2.781], [-1.553, 6.276, -2.781], [3.106, 3.586, -2.781], [0.0, 3.586, -2.781], [-3.106, 5.38, -2.193], [-1.553, 2.69, -2.193], [0.0, 5.38, -2.193], [0.0, 0.0, -2.193], [1.553, 2.69, -2.193], [-3.106, 5.38, -0.294], [-1.553, 2.69, -0.294], [0.0, 5.38, -0.294], [0.0, 0.0, -0.294], [1.553, 2.69, -0.294], [1.553, 0.897, 0.294], [-3.106, 3.586, 0.294], [-1.553, 6.276, 0.294], [3.106, 3.586, 0.294], [0.0, 3.586, 0.294], [1.553, 0.897, 2.193], [-3.106, 3.586, 2.193], [-1.553, 6.276, 2.193], [3.106, 3.586, 2.193], [0.0, 3.586, 2.193], [-3.106, 5.38, 2.781], [-1.553, 2.69, 2.781], [0.0, 5.38, 2.781], [0.0, 0.0, 2.781], [1.553, 2.69, 2.781], [-3.104, 5.379, 4.673], [-1.554, 2.692, 4.667], [0.0, 5.381, 4.673], [0.002, -0.003, 4.668], [1.555, 2.69, 4.675], [1.552, 0.891, 5.277], [-3.106, 3.587, 5.291], [-1.553, 6.275, 5.291], [3.114, 3.591, 5.276], [-0.006, 3.587, 5.276], [-0.012, 3.584, 7.155], [-4.666, 6.268, 7.156], [3.123, 3.598, 7.156], [-3.107, 3.588, 7.178], [-1.554, 6.274, 7.179], [1.566, 2.698, 7.708], [0.004, 5.366, 7.787], [-3.117, 5.387, 7.794], [-1.554, 8.061, 7.807], [-1.561, 2.693, 7.811], [1.579, 2.709, 9.548], [0.039, 5.3, 9.66], [-3.158, 5.447, 9.672], [-6.176, 5.362, 9.711], [-1.546, 2.726, 9.719], [3.121, 3.59, 10.264], [-1.526, 6.213, 10.266], [1.507, 0.985, 10.268], [-3.141, 3.64, 10.279], [0.051, 3.508, 10.273], [0.654, 2.134, 11.947], [-1.293, 5.58, 12.086], [-3.688, 3.986, 12.105], [2.79, 3.362, 12.13], [-1.534, 3.087, 13.233], [-5.826, 5.154, 13.236], [-3.462, 6.428, 13.244], [0.786, 4.439, 13.29], [0.615, 2.088, 14.73], [-1.349, 5.456, 14.78], [-3.678, 4.108, 14.785], [2.943, 3.433, 14.803], [-1.533, 3.097, 16.094], [-3.482, 6.455, 16.103], [0.788, 4.438, 16.107], [-5.806, 5.114, 16.105], [2.928, 3.433, 17.444], [-3.67, 4.105, 17.436], [0.599, 2.087, 17.409], [-1.342, 5.453, 17.435], [-1.533, 3.096, 18.811], [-3.48, 6.46, 18.818], [0.794, 4.439, 18.815], [-5.807, 5.115, 18.821], [-1.346, 5.447, 20.141], [2.924, 3.431, 20.142], [-3.676, 4.102, 20.136], [0.595, 2.084, 20.137], [-1.558, 3.09, 21.466], [-3.465, 6.463, 21.477], [0.771, 4.435, 21.469], [-5.797, 5.115, 21.486], [-1.338, 5.436, 22.98], [2.926, 3.437, 22.95], [-3.671, 4.098, 22.945], [0.59, 2.104, 22.938]]}, "structure_relaxed_in_r2scan": {"lattice_angstrom": [[4.659, 2.69, 0.0], [-6.212, 5.38, 0.0], [1.642, -0.818, 38.597]], "species": ["V", "V", "V", "V", "Pd", "Pd", "Pd", "Pd", "Pd", "Pd", "Al", "Al", "Al", "Al", "Al", "N", "N", "N", "N", "N", "Al", "Al", "Al", "Al", "Al", "N", "N", "N", "N", "N", "Al", "Al", "Al", "Al", "Al", "N", "N", "N", "N", "N", "Al", "Al", "Al", "Al", "Al", "N", "N", "N", "N", "N", "Al", "Al", "Al", "Al", "Al", "N", "N", "N", "N", "N", "Al", "Al", "Al", "Al", "Al", "N", "N", "N", "N", "N", "Al", "Al", "Al", "Al", "Al", "N", "N", "N", "N", "N", "Al", "Al", "Al", "Al", "Al", "N", "N", "N", "N", "N", "Al", "Al", "Al", "Al", "Al", "N", "N", "N", "N", "N", "V", "V", "V", "V", "Pd", "Pd", "Pd", "Pd", "Pd", "Pd", "Pd", "Pd", "V", "V", "V", "V", "Pd", "Pd", "Pd", "Pd", "Pd", "Pd", "Pd", "Pd", "V", "V", "V", "V", "Pd", "Pd", "Pd", "Pd", "Pd", "Pd", "Pd", "Pd"], "cartesian_positions_angstrom": [[-0.691, 5.213, -14.486], [-3.195, 3.806, -14.464], [0.994, 1.913, -14.529], [3.347, 3.287, -14.477], [-1.032, 2.699, -12.954], [-5.707, 5.396, -12.826], [1.3, 4.0, -12.951], [2.663, 1.593, -12.58], [-1.284, 5.465, -12.253], [-3.435, 3.906, -12.117], [1.593, 2.733, -10.425], [-1.532, 2.754, -10.38], [-1.534, 8.112, -10.349], [-3.105, 5.453, -10.18], [0.03, 5.387, -10.162], [3.124, 3.642, -9.729], [1.547, 0.958, -9.666], [0.037, 3.587, -9.679], [-3.078, 3.626, -9.615], [-1.538, 6.329, -9.625], [3.112, 3.618, -7.817], [1.55, 0.939, -7.769], [0.018, 3.589, -7.779], [-3.086, 3.611, -7.729], [-1.546, 6.314, -7.732], [0.008, 5.393, -7.174], [-3.106, 5.411, -7.165], [0.002, 0.039, -7.17], [-1.536, 2.707, -7.168], [1.574, 2.722, -7.169], [-3.106, 5.397, -5.268], [-1.543, 2.698, -5.273], [0.004, 5.387, -5.272], [0.001, 0.022, -5.274], [1.563, 2.708, -5.276], [1.555, 0.912, -4.677], [-3.101, 3.598, -4.683], [-1.548, 6.291, -4.683], [3.111, 3.6, -4.672], [0.006, 3.597, -4.677], [1.553, 0.897, -2.781], [-3.106, 3.586, -2.781], [-1.553, 6.276, -2.781], [3.106, 3.586, -2.781], [0.0, 3.586, -2.781], [-3.106, 5.38, -2.193], [-1.553, 2.69, -2.193], [0.0, 5.38, -2.193], [0.0, 0.0, -2.193], [1.553, 2.69, -2.193], [-3.106, 5.38, -0.294], [-1.553, 2.69, -0.294], [0.0, 5.38, -0.294], [0.0, 0.0, -0.294], [1.553, 2.69, -0.294], [1.553, 0.897, 0.294], [-3.106, 3.586, 0.294], [-1.553, 6.276, 0.294], [3.106, 3.586, 0.294], [0.0, 3.586, 0.294], [1.553, 0.897, 2.193], [-3.106, 3.586, 2.193], [-1.553, 6.276, 2.193], [3.106, 3.586, 2.193], [0.0, 3.586, 2.193], [-3.106, 5.38, 2.781], [-1.553, 2.69, 2.781], [0.0, 5.38, 2.781], [0.0, 0.0, 2.781], [1.553, 2.69, 2.781], [-3.106, 5.376, 4.683], [-1.555, 2.691, 4.677], [-0.002, 5.379, 4.685], [0.001, -0.005, 4.678], [1.553, 2.688, 4.69], [1.551, 0.888, 5.268], [-3.107, 3.585, 5.279], [-1.555, 6.274, 5.28], [3.115, 3.59, 5.262], [-0.007, 3.586, 5.267], [-0.014, 3.58, 7.167], [-4.666, 6.263, 7.168], [3.125, 3.595, 7.161], [-3.107, 3.584, 7.186], [-1.557, 6.272, 7.187], [1.567, 2.695, 7.678], [0.001, 5.367, 7.764], [-3.115, 5.382, 7.776], [-1.556, 8.057, 7.787], [-1.565, 2.688, 7.788], [1.573, 2.704, 9.537], [0.034, 5.29, 9.658], [-3.165, 5.447, 9.68], [-6.183, 5.356, 9.721], [-1.551, 2.716, 9.727], [3.106, 3.577, 10.24], [-1.526, 6.201, 10.248], [1.502, 0.987, 10.218], [-3.151, 3.636, 10.257], [0.05, 3.502, 10.212], [0.664, 2.122, 11.942], [-1.323, 5.625, 12.095], [-3.626, 3.947, 12.111], [2.805, 3.372, 12.126], [-1.529, 3.08, 13.227], [-5.834, 5.145, 13.226], [-3.472, 6.419, 13.241], [0.783, 4.43, 13.267], [0.605, 2.082, 14.697], [-1.35, 5.439, 14.747], [-3.683, 4.098, 14.744], [2.931, 3.424, 14.747], [-1.53, 3.09, 16.072], [-3.478, 6.443, 16.068], [0.781, 4.425, 16.086], [-5.811, 5.112, 16.074], [2.921, 3.417, 17.407], [-3.676, 4.098, 17.415], [0.595, 2.067, 17.38], [-1.349, 5.445, 17.422], [-1.534, 3.075, 18.793], [-3.492, 6.454, 18.805], [0.79, 4.421, 18.8], [-5.82, 5.11, 18.811], [-1.345, 5.437, 20.126], [2.922, 3.421, 20.143], [-3.679, 4.088, 20.109], [0.595, 2.072, 20.147], [-1.576, 3.127, 21.467], [-3.448, 6.394, 21.481], [0.751, 4.473, 21.473], [-5.78, 5.048, 21.489], [-1.343, 5.417, 23.099], [2.93, 3.408, 22.835], [-3.679, 4.083, 23.005], [0.581, 2.093, 22.849]]}}], "notes_on_the_results": {"notes": ["the search could add or remove atoms at the chemical potentials given, as if from a reservoir, and the interface energy includes what that gained; had the two crystals been their only source, with pure elements left over, the same cells would give 2.16 J/m², or less if those elements reacted in turn"]}, "run_times": ["structure search with the learned potential PET-MAD, 8 runs (131 to 189 atoms): 792 to 993 s each on 16 vCPUs (AMD EPYC, Intel Xeon).", "r²SCAN relaxation in our DFT code, 4 runs (136 to 189 atoms): 378 to 629 s each on 16 vCPUs (Intel Xeon).", "r²SCAN single point in our DFT code (189 atoms): 2,332 s on 16 vCPUs (Intel Xeon).", "r²SCAN single point in our DFT code, 3 runs (136 to 180 atoms): 242 to 418 s each on 16 vCPUs (Intel Xeon)."]}